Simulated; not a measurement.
{"formula": "Mn22SiC6", "space_group": "Fm-3m", "property": "altermagnetism and spin splitting", "method": {"name": "r²SCAN", "program": "dft", "known_error": "Its classing of a given order agreed with a second analysis for all 137 antiferromagnets in our tests, so it is as sure as the calculated order and structure."}, "notes": ["The remaining notes are on the crystal's structure and ground state.", "A non-collinear magnetic order, of which none was calculated, may be lower.", "r²SCAN can give a metal moments that are too large, or that the real one lacks, and can choose the wrong order.", "r²SCAN's large moments on Mn made several metals' volumes over 5% too large in our tests."], "caution": "The crystal's structure or ground state is in some doubt; see the notes after the results.", "values": {"is_altermagnet": false, "largest_spin_moment_within_a_sphere_μB": 3.48}, "structure": {"cell": {"a": 10.691}, "sites": [["Mn", "8c", 0.25, 0.25, 0.25], ["Mn", "32f", 0.3825, 0.3825, 0.3825], ["Mn", "48h", 0, 0.169, 0.169], ["Si", "4a", 0, 0, 0], ["C", "24e", 0.2888, 0, 0]], "relaxed_in": "r²SCAN", "starting_structure": "a calculated one from the Alexandria database"}, "ground_state": {"method": "r²SCAN", "program": "dft", "energy_above_hull_meV_per_atom": 86, "magnetic_order": "antiferromagnetic"}, "notes_on_the_results": {"notes": ["In the calculated order, spins are opposed in all of the Mn3–Mn3 pairs at 2.45 Å and in all of the Mn1–Mn2 pairs at 2.45 Å. An element's sites are numbered as they come in the structure. The real crystal's pattern can be another.", "It isn't an altermagnet, since an inversion takes one spin's atoms to the other's, which makes the two spins' bands the same at every k-point. None of the orders that were searched is one.", "The remaining notes are on the crystal's structure and ground state.", "In its magnetic order, a distortion strains the crystal by up to 2.0% and shifts atoms by up to 0.07 Å, which is averaged out in the structure that is given."]}}